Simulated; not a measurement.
{"subject": "Segregation of Cl in place of Al to the coincidence interface of Al3Sc(111) with two sheets of graphene", "series": ["Guests in place of Al at the coincidence interface of Al3Sc(111) with two sheets of graphene, in which the guest changes", "Cl in place of Al at the interfaces of Al3Sc (L12), in which the other material or the faces that meet changes"], "method": "Plane-wave PAW r²SCAN+rVV10, at a cutoff of 390 eV, with no spin–orbit coupling, zero-point energy or entropy. The periodic cell has 136 sites and one guest for every 0.87 nm² of the interface, 10.0 Å from its images. Its size is fixed, and its second interface, whose atoms are held, is 15.6 Å away across the Al3Sc. The learned potential PET-MAD proposed forms at the interface from 39 starts. r²SCAN+rVV10 relaxed 15 of those forms, mostly the likeliest to be lowest. The perfect crystal, in a cell of 108 sites, was searched likewise. Throughout, the perfect crystal included, the guest replaces one Al atom. It may prefer another sort of site, which isn't compared here. A guest beside a vacancy wasn't tried, and a large one may lie lower there. Nor was it tried on the sites of the C or inside that, where it may lie lower. Relaxations ran to 0.015 eV/Å, looser than the program's default, on 4 k-points with a Gaussian smearing of 0.25 eV. Each energy is a single point on 28 k-points, at a smearing of 0.15 eV, with a search for lower electronic states, extrapolated to no smearing. In those the program solves a few k-points and interpolates to the rest, which isn't its default, and the search's trials take a coarser mesh. The other cells' meshes are about as dense. The other methods are such single points on r²SCAN+rVV10's lowest structures, scaled to their own volume of Al3Sc: rev-vdW-DF2 (390 eV, lengths × 1.0035) and RPBE+D4 (390 eV, lengths × 0.9961). Neighbours are an element's atoms up to 1.25 times as far as its nearest. A segregation energy is a form's energy less that of the guest's lowest form in the perfect crystal, so a negative one means that the interface binds it. Whether the guest would dissolve or precipitate isn't tested.", "known_errors": "In our tests on 6 cases at interfaces, twice the area moved the lowest segregation energy by 0.04 eV on average (8% of the mean size, and at most 0.11 eV), and the change in the work of separation by 0.07 eV on average (8% of the mean size, and at most 0.18 eV). Harder searches on other potentials found a form over 0.05 eV lower, in the bulk or at the interface, in none of 20 random cases, and on the faces in 4 of 20. None of those tests had a compound wire or SiO2. ", "lab_check": "Too few measurements could be compared to pass or fail our segregation energies at interfaces. Against the only one, a loosely measured enthalpy at Al's interface with Al₂O₃, r²SCAN bound the guest too weakly, by 57% of the measured size.", "clean_interface": {"method": "r²SCAN+rVV10", "surface_cells_of_wire_and_partner": [3, 16], "angle_between_their_shortest_lattice_vectors_deg": 30.0, "wire_strain_percent": 0, "partner_principal_strains_percent": [1.8, 1.8], "wire_thickness_A": 15.6, "partner_thickness_A": 7.0, "wire_atoms_in_a_full_layer": 12, "wire_atoms_added_at_the_interface": 0, "wires_outer_layers": [{"atoms": 12, "spacing_from_the_partners_first_layer_A": 3.65}], "pairs_across_the_interface": {"Al-C": {"shortest_A": 3.61}, "Sc-C": {"shortest_A": 3.73}}, "work_of_separation_J_m2": 0.34, "work_of_parting_one_layer_within_the_wire_J_m2": 2.62, "found_by": "learned potentials' searches over translations and the number of the wire's formula units, with the lowest forms relaxed in r²SCAN+rVV10. The orientation and termination were chosen, and the interface was kept sharp."}, "in_the_perfect_crystal": [{"form": "in place of Al", "r²SCAN+rVV10": {"site_without_the_guest": {"neighbours": "4 Sc at a mean 2.89 Å and 8 Al at a mean 2.89 Å", "Voronoi_volume_A3": 17.0}, "guest_off_that_site_A": 0.38, "guest_to_neighbours_A": {"Al": [2.76, 2.77, 2.84, 2.85, 3.2, 3.21, 3.26, 3.27], "Sc": [2.77, 2.85, 2.86, 2.94]}, "guest_Voronoi_volume_A3": 17.9, "largest_move_of_the_host_A": 0.17, "guest_Bader_charge_e": -1.0}}], "at_the_interface": [{"form": "in place of Al, 0.9 Å from the plane", "such_places_per_nm2": 3.47, "r²SCAN+rVV10": {"site_without_the_guest": {"neighbours": "6 Al at a mean 2.90 Å, 3 Sc at a mean 2.94 Å and 10 C at a mean 4.16 Å", "Voronoi_volume_A3": 21.4}, "guest_off_that_site_A": 1.39, "guest_to_neighbours_A": {"Al": [2.33], "Sc": [2.44], "C": [3.0, 3.01, 3.18, 3.22, 3.37, 3.39, 3.68, 3.71]}, "guest_Voronoi_volume_A3": 24.2, "largest_move_of_the_host_A": 0.24, "guest_Bader_charge_e": -0.88, "segregation_energy_eV": -2.59}}, {"form": "in place of Al, 0.9 Å from the plane (the roomiest site)", "such_places_per_nm2": 3.47, "r²SCAN+rVV10": {"site_without_the_guest": {"neighbours": "6 Al at a mean 2.90 Å, 3 Sc at a mean 2.94 Å and 10 C at a mean 4.16 Å", "Voronoi_volume_A3": 21.4}, "guest_off_that_site_A": 1.35, "guest_to_neighbours_A": {"Al": [2.33], "Sc": [2.44], "C": [2.99, 3.0, 3.21, 3.22, 3.41, 3.41, 3.67, 3.68]}, "guest_Voronoi_volume_A3": 24.2, "largest_move_of_the_host_A": 0.24, "guest_Bader_charge_e": -0.88, "segregation_energy_eV": -2.58}}, {"form": "in place of Al, 0.9 Å from the plane", "such_places_per_nm2": 3.47, "r²SCAN+rVV10": {"site_without_the_guest": {"neighbours": "6 Al at a mean 2.90 Å, 3 Sc at a mean 2.93 Å and 12 C at a mean 4.26 Å", "Voronoi_volume_A3": 21.3}, "guest_off_that_site_A": 1.3, "guest_to_neighbours_A": {"Al": [2.34], "Sc": [2.44], "C": [2.93, 3.01, 3.23, 3.38, 3.46, 3.58, 3.6, 3.65]}, "guest_Voronoi_volume_A3": 24.2, "largest_move_of_the_host_A": 0.24, "guest_Bader_charge_e": -0.88, "segregation_energy_eV": -2.57}}, {"form": "in place of Al, 4.2 Å from the plane", "such_places_per_nm2": 3.47, "r²SCAN+rVV10": {"site_without_the_guest": {"neighbours": "8 Al at a mean 2.91 Å and 4 Sc at a mean 2.89 Å", "Voronoi_volume_A3": 17.2}, "guest_off_that_site_A": 0.44, "guest_to_neighbours_A": {"Sc": [2.61, 2.76, 2.77, 2.81], "Al": [2.8, 2.8, 3.0, 3.0, 3.33, 3.33, 3.34, 3.34]}, "guest_Voronoi_volume_A3": 18.0, "largest_move_of_the_host_A": 0.36, "guest_Bader_charge_e": -1.0, "segregation_energy_eV": -0.88}}, {"form": "in place of Al, 4.2 Å from the plane", "such_places_per_nm2": 3.47, "r²SCAN+rVV10": {"site_without_the_guest": {"neighbours": "8 Al at a mean 2.91 Å and 4 Sc at a mean 2.89 Å", "Voronoi_volume_A3": 17.2}, "guest_off_that_site_A": 0.43, "guest_to_neighbours_A": {"Sc": [2.6, 2.77, 2.77, 2.82], "Al": [2.81, 2.82, 2.99, 3.01, 3.31, 3.32, 3.32, 3.33]}, "guest_Voronoi_volume_A3": 18.0, "largest_move_of_the_host_A": 0.35, "guest_Bader_charge_e": -0.99, "segregation_energy_eV": -0.87}}, {"form": "in place of Al, 4.2 Å from the plane (the tightest site)", "such_places_per_nm2": 3.47, "r²SCAN+rVV10": {"site_without_the_guest": {"neighbours": "8 Al at a mean 2.91 Å and 4 Sc at a mean 2.89 Å", "Voronoi_volume_A3": 17.2}, "guest_off_that_site_A": 0.43, "guest_to_neighbours_A": {"Sc": [2.61, 2.76, 2.77, 2.81], "Al": [2.8, 2.8, 2.99, 3.0, 3.33, 3.33, 3.33, 3.34]}, "guest_Voronoi_volume_A3": 18.0, "largest_move_of_the_host_A": 0.35, "guest_Bader_charge_e": -1.0, "segregation_energy_eV": -0.87}}], "lowest_form": {"segregation_energy_eV": {"r²SCAN+rVV10": -2.59, "rev-vdW-DF2": -2.14, "RPBE+D4": -2.35}, "agreement": "The methods agree on the sign. In r²SCAN+rVV10, rev-vdW-DF2 and RPBE+D4 the interface binds the guest. They span 0.45 eV, or 17% of the largest."}, "cohesion": {"method": "The cell is parted between its two materials by 13 Å of vacuum, with a dipole correction, and relaxed. The change in the work of separation is the guest's energy on the faces less that in its lowest form at the interface (Rice and Wang's measure), so a positive one strengthens it and a negative one embrittles it. This is ideal brittle parting, with no plasticity, and it matters only as far as the guest gathers there. r²SCAN+rVV10 relaxed 2 of the potential's forms on the faces. The two materials stay joined at the cell's second interface.", "lab_check": "This sort missed its lab check, of the sign of a guest's effect on adhesion. With the guest in the lowest form that counted on either face, r²SCAN (in some cases r²SCAN+rVV10) had the right sign in 12 of 13 cases where it lowers a measured adhesion, and in 6 of 11 where it raises one (3 of 11 before we found values on oxides' faces unsound, and stopped counting them). With the guest kept on the wire's face those were 9 of 13 and 9 of 11. Most of the measurements are loose, and a bare face can be far more reactive than a real one.", "with_the_guest_on_the_face_of_the_wire": {"form": "1.7 Å beyond the outermost plane of the face of Al3Sc, with one Al site left empty 2.7 Å away", "r²SCAN+rVV10": {"site_without_the_guest": {"neighbours": "6 Al at a mean 2.91 Å and 3 Sc at a mean 2.94 Å"}, "guest_off_that_site_A": 2.7, "guest_to_neighbours_A": {"Al": [2.33], "Sc": [2.47]}, "largest_move_of_the_host_A": 0.21, "guest_Bader_charge_e": -0.84, "change_in_work_function_eV": -0.09, "segregation_energy_eV": -3.24}, "change_in_work_of_separation_eV_per_guest": {"r²SCAN+rVV10": -0.65, "rev-vdW-DF2": -0.6, "RPBE+D4": -0.58}, "at_this_coverage": {"r²SCAN+rVV10": {"J_m2": -0.12, "percent_of_the_clean_work": -35.4}}, "agreement": "The methods agree on the sign. In r²SCAN+rVV10, rev-vdW-DF2 and RPBE+D4 it lowers the work of this parting, which may not be the easiest. They span 0.07 eV, or 11% of the largest."}, "with_the_guest_on_the_face_of_the_other_material": "No form there counted, so there's no value, though that parting may be the easier one."}, "structure": {"about": "The lowest form at the interface, relaxed in r²SCAN+rVV10, in Å, from the guest outwards. The interface is normal to z.", "cell": [[8.655, 4.997, 0.0], [-8.655, 4.997, 0.0], [0.0, 0.0, 22.606]], "atoms": "Cl 0.00 0.00 0.00; Al -1.45 1.49 -1.04; Sc 1.56 1.48 -1.16; C 0.95 0.22 2.84; C 0.22 -1.03 2.82; C 0.22 1.47 2.81; C -1.22 -1.03 2.79; Al -2.96 -1.02 -0.99; C -1.22 1.47 2.78; C -1.94 0.22 2.78; Al 3.21 -0.97 -1.07; Al 0.13 0.63 -3.49; C 2.39 0.22 2.79; C 0.94 -2.28 2.77; Sc -1.30 -3.44 -1.04; C 0.94 2.71 2.77; Al -1.33 -1.81 -3.37; C -1.94 -2.28 2.74; Al 1.61 -3.64 -1.04; Al 0.15 4.02 -0.97; Sc 1.57 -1.86 -3.40; C 3.11 -1.03 2.76; C 2.39 -2.28 2.75; C -1.94 2.71 2.75; C -3.38 0.21 2.74; C 3.11 1.47 2.76; Al -2.78 0.61 -3.43; C 0.22 -3.53 2.73; C 2.39 2.71 2.76; Al 3.02 0.62 -3.42; Sc -4.22 1.49 -1.11; C -1.22 -3.53 2.72; Al 4.47 1.48 -0.95; Sc -1.28 3.11 -3.44; C 0.22 3.96 2.74; C -3.39 -2.28 2.74; Al 1.58 3.19 -3.43; C -1.22 3.96 2.74; C -4.11 -1.03 2.74; C -3.38 2.72 2.73; C -4.10 1.47 2.72; C 4.55 -1.03 2.74; C 4.55 1.47 2.74; Al 0.13 -4.35 -3.38; Sc -4.23 -1.88 -3.50; Al -5.70 -1.01 -0.96; Al 4.49 -1.84 -3.42; C 5.27 0.22 2.73; Sc -1.33 -0.21 -5.79; Al 1.57 -0.21 -5.80; Al 5.93 -0.98 -0.90; C -0.59 0.19 6.05; C 0.14 -1.06 6.04; C 0.14 1.44 6.05; Al 0.13 2.29 -5.79; C -5.55 -1.03 2.74; C 1.58 -1.06 6.04; C -5.55 1.47 2.73; Al 0.12 -2.70 -5.77; C -2.03 0.19 6.05; C 1.58 1.44 6.04; C 2.30 0.19 6.05; C -0.59 -2.30 6.02; C -0.59 2.69 6.04; Al -5.67 0.62 -3.42; C -2.75 -1.06 6.04; C -2.03 -2.30 6.02; C -2.75 1.44 6.04; Al 5.88 0.62 -3.36; Al -2.75 2.30 -5.79; C -6.27 0.22 2.73; C 2.30 -2.30 6.04; C -2.03 2.69 6.04; Al 3.00 2.29 -5.81; Al -2.75 -2.71 -5.78; C 0.13 -3.55 6.02; C 2.30 2.69 6.05; Al 3.01 -2.70 -5.78; C 3.74 0.19 6.05; Al -4.21 -0.21 -5.81; C 1.58 -3.55 6.04; C 0.13 3.94 6.04; C 6.71 0.22 2.72; Sc 4.46 -0.20 -5.78; C 1.58 3.94 6.05; C -4.19 -1.06 6.04; C 3.74 -2.31 6.04; C -4.19 1.44 6.04; C 4.46 -1.06 6.05; C 3.74 2.69 6.04; C 4.46 1.44 6.04; C -4.91 0.19 6.04; C -7.71 0.22 2.73; Al 0.13 -1.04 -8.14; Al -1.31 1.46 -8.14; Sc 1.57 1.46 -8.16; C 5.91 -1.05 6.04; C 5.91 1.44 6.02; Al -2.76 -1.04 -8.14; Al 3.02 -1.04 -8.14; C -6.36 0.19 6.05; C 6.63 0.19 6.02; Sc -1.31 -3.54 -8.14; Al 1.57 -3.53 -8.14; Al 0.13 3.96 -8.15; Sc -7.09 -0.19 -5.80; Sc -4.20 1.46 -8.15; Al 7.35 -0.21 -5.78; Al 4.46 1.45 -8.15; Al 1.58 -0.19 9.65; Sc -1.31 -0.22 9.79; Al 0.16 2.26 9.65; Al -5.65 -1.04 -8.15; Al 0.11 -2.74 9.66; C 8.07 0.19 6.02; Al 5.90 -1.04 -8.14; Al -2.77 2.26 9.65; Al 2.99 2.26 9.65; Al -2.72 -2.74 9.66; Al 3.05 -2.73 9.65; Al -4.20 -0.19 9.65; Al 0.16 0.63 -10.53; Sc 1.58 -1.88 -10.47; Sc 4.46 -0.22 9.79; Al -1.31 -1.91 -10.53; Al -2.78 0.63 -10.53; Al 3.00 0.63 -10.53; Sc -1.31 3.11 -10.47; Al 1.58 3.09 -10.53; Al 0.11 -4.37 -10.53; Sc -4.19 -1.88 -10.47; Al 4.46 -1.91 -10.53; Al -5.62 0.63 -10.53; Sc -7.08 -0.22 9.79; Al 5.93 0.63 -10.53; Al 7.35 -0.19 9.66"}, "run_times": ["r²SCAN+rVV10 stresses of the perfect crystal, for its lattice, in the DFT code (4 atoms): 7 s on 16 vCPUs (AMD EPYC).", "relaxations with the learned potential PET-MAD, which propose the guest's sites, 3 runs (108 to 136 atoms): 126 to 186 s each on 16 vCPUs (AMD EPYC, Intel Xeon).", "r²SCAN+rVV10 relaxation, 24 runs (108 to 136 atoms): 70 to 1,875 s each on 8 vCPUs (AMD EPYC, AMD EPYC 9755, Intel Xeon).", "r²SCAN+rVV10 single point, with a search for lower electronic states, in the DFT code, 2 runs (108 atoms): 267 to 335 s each on 8 vCPUs (AMD EPYC, Intel Xeon).", "rev-vdW-DF2 stresses of the perfect crystal, for its lattice, in the DFT code (4 atoms): 7 s on 16 vCPUs (AMD EPYC).", "rev-vdW-DF2 single point, with a search for lower electronic states, in the DFT code, 2 runs (108 atoms): 120 to 263 s each on 8 vCPUs (Intel Xeon).", "RPBE+D4 stresses of the perfect crystal, for its lattice, in the DFT code (4 atoms): 8 s on 16 vCPUs (AMD EPYC).", "RPBE+D4 single point, with a search for lower electronic states, in the DFT code, 2 runs (108 atoms): 75 to 106 s each on 8 vCPUs (AMD EPYC, Intel Xeon).", "r²SCAN+rVV10 single point, with a search for lower electronic states, in the DFT code, 2 runs (136 atoms): 21 to 27 s each on one H200.", "r²SCAN+rVV10 single point, with a search for lower electronic states, in the DFT code, 8 runs (136 atoms): 220 to 1,285 s each on 16 vCPUs (AMD EPYC, AMD EPYC 9755, Intel Xeon).", "rev-vdW-DF2 single point, with a search for lower electronic states, in the DFT code, 2 runs (136 atoms): 204 to 611 s each on 16 vCPUs (AMD EPYC, Intel Xeon).", "rev-vdW-DF2 single point, with a search for lower electronic states, in the DFT code, 2 runs (136 atoms): 15 to 18 s each on one H200.", "RPBE+D4 single point, with a search for lower electronic states, in the DFT code, 2 runs (136 atoms): 157 to 209 s each on 16 vCPUs (Intel Xeon).", "RPBE+D4 single point, with a search for lower electronic states, in the DFT code, 2 runs (136 atoms): 15 to 17 s each on one H200."]}